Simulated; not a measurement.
{"formula": "Ba4Mn2O7", "space_group": "Cmce", "property": "infrared spectrum", "method": {"name": "r²SCAN+U (U = 1.7 eV on Mn), from the harmonic vibrations at Γ and the Born charges, with those charges from Berry phases, and with the electronic permittivity in HSE06", "program": "dft", "known_error": "In our tests of r²SCAN on 200 measured infrared and Raman lines of 41 crystals, half of the frequencies were within 1.6% and nine in ten within 7%, soft ones worst, but no intensity was compared with a measurement; none of those tests was on a magnet."}, "notes": ["In our tests HSE06's electronic permittivity was 5% below the measured one in MnO, and 7 to 25% below PBEsol+U's in four oxides.", "By symmetry, the optical modes are 10Ag + 8B1g + 8B2g + 10B3g, seen in Raman spectra alone; 11B1u + 11B2u + 8B3u, seen in infrared spectra alone; and 9Au, seen in neither.", "Only a few kinds of bond are examined in naming a mode's motion, so it may also stretch others.", "The lines are at their harmonic, transverse frequencies. Stability away from Γ wasn't calculated. Intensities are areas, averaged over directions and for a mole of the formula as it's written. A relative one has the largest as 100, and is null where symmetry forbids the line. Brackets give the direction of the field that is absorbed. Only the main shares of the kinetic energy are given.", "The remaining notes are on the crystal's structure and ground state.", "In our tests on oxides, the gap in r²SCAN with a U missed measured ones by 0.5 eV on average, and was about as often too wide as too narrow.", "r²SCAN+U can choose the wrong magnetic order, or give one to a crystal that really has none."], "values": {"infrared_active_lines": 30, "strongest_line_cm-1": 433, "its_intensity_km_per_mol": 2085, "total_intensity_km_per_mol": 9919, "highest_polar_longitudinal_frequency_cm-1": 631, "lines": [{"frequency_cm-1": 67, "symmetry": "Ag", "relative_intensity": null, "raman_active": true, "kinetic_energy": "Ba 82%"}, {"frequency_cm-1": 72, "symmetry": "B1g", "relative_intensity": null, "raman_active": true, "kinetic_energy": "Ba 79%"}, {"frequency_cm-1": 79, "symmetry": "B1u (∥ c)", "relative_intensity": 0, "raman_active": false, "kinetic_energy": "Ba 90%"}, {"frequency_cm-1": 82, "symmetry": "Au", "relative_intensity": null, "raman_active": false, "kinetic_energy": "Ba 90%"}, {"frequency_cm-1": 88, "symmetry": "B1g", "relative_intensity": null, "raman_active": true, "kinetic_energy": "Ba 95%"}, {"frequency_cm-1": 94, "symmetry": "B2g", "relative_intensity": null, "raman_active": true, "kinetic_energy": "Ba 99%"}, {"frequency_cm-1": 94, "symmetry": "Au", "relative_intensity": null, "raman_active": false, "kinetic_energy": "Ba 93%"}, {"frequency_cm-1": 95, "symmetry": "B1g", "relative_intensity": null, "raman_active": true, "kinetic_energy": "Ba 99%"}, {"frequency_cm-1": 97, "symmetry": "B3g", "relative_intensity": null, "raman_active": true, "kinetic_energy": "Ba 95%"}, {"frequency_cm-1": 101, "symmetry": "B2g", "relative_intensity": null, "raman_active": true, "kinetic_energy": "Ba 95%"}, {"frequency_cm-1": 104, "symmetry": "B3u (∥ a)", "relative_intensity": 0, "raman_active": false, "kinetic_energy": "Ba 100%"}, {"frequency_cm-1": 110, "symmetry": "B2u (∥ b)", "relative_intensity": 0, "raman_active": false, "kinetic_energy": "Ba 96%"}, {"frequency_cm-1": 111, "symmetry": "B2g", "relative_intensity": null, "raman_active": true, "kinetic_energy": "Ba 99%"}, {"frequency_cm-1": 112, "symmetry": "B3u (∥ a)", "relative_intensity": 0, "raman_active": false, "kinetic_energy": "Ba 99%"}, {"frequency_cm-1": 113, "symmetry": "B3g", "relative_intensity": null, "raman_active": true, "kinetic_energy": "Ba 98%"}, {"frequency_cm-1": 119, "symmetry": "Au", "relative_intensity": null, "raman_active": false, "kinetic_energy": "Ba 92%"}, {"frequency_cm-1": 123, "symmetry": "B1u (∥ c)", "relative_intensity": 0, "raman_active": false, "kinetic_energy": "Ba 99%"}, {"frequency_cm-1": 124, "symmetry": "Ag", "relative_intensity": null, "raman_active": true, "kinetic_energy": "Ba 96%"}, {"frequency_cm-1": 126, "symmetry": "B2u (∥ b)", "relative_intensity": 3, "raman_active": false, "kinetic_energy": "Ba 82%"}, {"frequency_cm-1": 132, "symmetry": "B3g", "relative_intensity": null, "raman_active": true, "kinetic_energy": "Ba 83%"}, {"frequency_cm-1": 148, "symmetry": "B2u (∥ b)", "relative_intensity": 31, "raman_active": false, "kinetic_energy": "Ba 36%, O 36%, Mn 29%"}, {"frequency_cm-1": 148, "symmetry": "Ag", "relative_intensity": null, "raman_active": true, "kinetic_energy": "Ba 90%"}, {"frequency_cm-1": 153, "symmetry": "B1u (∥ c)", "relative_intensity": 35, "raman_active": false, "kinetic_energy": "O 39%, Mn 33%, Ba 28%"}, {"frequency_cm-1": 163, "symmetry": "B2g", "relative_intensity": null, "raman_active": true, "kinetic_energy": "O 85%"}, {"frequency_cm-1": 167, "symmetry": "Ag", "relative_intensity": null, "raman_active": true, "kinetic_energy": "O 45%, Mn 33%, Ba 22%"}, {"frequency_cm-1": 176, "symmetry": "B3u (∥ a)", "relative_intensity": 31, "raman_active": false, "kinetic_energy": "O 51%, Mn 27%, Ba 22%"}, {"frequency_cm-1": 184, "symmetry": "B1g", "relative_intensity": null, "raman_active": true, "kinetic_energy": "O 51%, Mn 26%, Ba 23%"}, {"frequency_cm-1": 185, "symmetry": "B1u (∥ c)", "relative_intensity": 0, "raman_active": false, "kinetic_energy": "O 69%, Mn 24%"}, {"frequency_cm-1": 189, "symmetry": "B3u (∥ a)", "relative_intensity": 5, "raman_active": false, "kinetic_energy": "O 85%"}, {"frequency_cm-1": 192, "symmetry": "Au", "relative_intensity": null, "raman_active": false, "kinetic_energy": "O 54%, Mn 30%, Ba 16%"}, {"frequency_cm-1": 196, "symmetry": "B3g", "relative_intensity": null, "raman_active": true, "kinetic_energy": "O 51%, Mn 39%"}, {"frequency_cm-1": 200, "symmetry": "Au", "relative_intensity": null, "raman_active": false, "kinetic_energy": "O 92%"}, {"frequency_cm-1": 206, "symmetry": "B2u (∥ b)", "relative_intensity": 0, "raman_active": false, "kinetic_energy": "O 94%"}, {"frequency_cm-1": 212, "symmetry": "B1g", "relative_intensity": null, "raman_active": true, "kinetic_energy": "O 96%"}, {"frequency_cm-1": 214, "symmetry": "Ag", "relative_intensity": null, "raman_active": true, "kinetic_energy": "O 91%"}, {"frequency_cm-1": 219, "symmetry": "B3g", "relative_intensity": null, "raman_active": true, "kinetic_energy": "Mn 46%, O 45%"}, {"frequency_cm-1": 223, "symmetry": "B1u (∥ c)", "relative_intensity": 2, "raman_active": false, "kinetic_energy": "O 80%, Mn 16%"}, {"frequency_cm-1": 224, "symmetry": "B3u (∥ a)", "relative_intensity": 0, "raman_active": false, "kinetic_energy": "O 98%"}, {"frequency_cm-1": 231, "symmetry": "B2u (∥ b)", "relative_intensity": 0, "raman_active": false, "kinetic_energy": "O 86%"}, {"frequency_cm-1": 234, "symmetry": "Ag", "relative_intensity": null, "raman_active": true, "kinetic_energy": "O 63%, Mn 35%"}, {"frequency_cm-1": 243, "symmetry": "B2g", "relative_intensity": null, "raman_active": true, "kinetic_energy": "O 90%"}, {"frequency_cm-1": 247, "symmetry": "B2u (∥ b)", "relative_intensity": 0, "raman_active": false, "kinetic_energy": "Mn 66%, O 28%"}, {"frequency_cm-1": 255, "symmetry": "B2g", "relative_intensity": null, "raman_active": true, "kinetic_energy": "O 55%, Mn 44%"}, {"frequency_cm-1": 271, "symmetry": "B1g", "relative_intensity": null, "raman_active": true, "kinetic_energy": "O 83%, Mn 17%"}, {"frequency_cm-1": 273, "symmetry": "Au", "relative_intensity": null, "raman_active": false, "kinetic_energy": "O 85%"}, {"frequency_cm-1": 290, "symmetry": "B3g", "relative_intensity": null, "raman_active": true, "kinetic_energy": "O 78%, Mn 21%"}, {"frequency_cm-1": 305, "symmetry": "Ag", "relative_intensity": null, "raman_active": true, "kinetic_energy": "Mn 50%, O 48%"}, {"frequency_cm-1": 323, "symmetry": "B1u (∥ c)", "relative_intensity": 49, "raman_active": false, "kinetic_energy": "O 60%, Mn 40%"}, {"frequency_cm-1": 329, "symmetry": "B2u (∥ b)", "relative_intensity": 59, "raman_active": false, "kinetic_energy": "O 65%, Mn 35%"}, {"frequency_cm-1": 338, "symmetry": "B1u (∥ c)", "relative_intensity": 12, "raman_active": false, "kinetic_energy": "O 90%"}, {"frequency_cm-1": 353, "symmetry": "B1u (∥ c)", "relative_intensity": 5, "raman_active": false, "kinetic_energy": "O 57%, Mn 42%"}, {"frequency_cm-1": 360, "symmetry": "B3g", "relative_intensity": null, "raman_active": true, "kinetic_energy": "O 53%, Mn 45%"}, {"frequency_cm-1": 369, "symmetry": "Au", "relative_intensity": null, "raman_active": false, "kinetic_energy": "O 88%"}, {"frequency_cm-1": 371, "symmetry": "Ag", "relative_intensity": null, "raman_active": true, "kinetic_energy": "O 57%, Mn 42%"}, {"frequency_cm-1": 375, "symmetry": "B2g", "relative_intensity": null, "raman_active": true, "kinetic_energy": "O 95%"}, {"frequency_cm-1": 387, "symmetry": "B3g", "relative_intensity": null, "raman_active": true, "kinetic_energy": "O 87%"}, {"frequency_cm-1": 389, "symmetry": "B3u (∥ a)", "relative_intensity": 1, "raman_active": false, "kinetic_energy": "O 100%"}, {"frequency_cm-1": 402, "symmetry": "B2u (∥ b)", "relative_intensity": 0, "raman_active": false, "kinetic_energy": "O 88%"}, {"frequency_cm-1": 404, "symmetry": "Au", "relative_intensity": null, "raman_active": false, "kinetic_energy": "O 89%"}, {"frequency_cm-1": 415, "symmetry": "B1u (∥ c)", "relative_intensity": 2, "raman_active": false, "kinetic_energy": "O 98%", "motion": "stretches Mn–O"}, {"frequency_cm-1": 415, "symmetry": "B1g", "relative_intensity": null, "raman_active": true, "kinetic_energy": "O 65%, Mn 35%"}, {"frequency_cm-1": 418, "symmetry": "B3u (∥ a)", "relative_intensity": 36, "raman_active": false, "kinetic_energy": "O 70%, Mn 30%"}, {"frequency_cm-1": 431, "symmetry": "B2u (∥ b)", "relative_intensity": 0, "raman_active": false, "kinetic_energy": "O 95%", "motion": "stretches Mn–O"}, {"frequency_cm-1": 433, "symmetry": "B3u (∥ a)", "relative_intensity": 100, "raman_active": false, "kinetic_energy": "O 81%, Mn 19%", "motion": "stretches Mn–O"}, {"frequency_cm-1": 437, "symmetry": "Au", "relative_intensity": null, "raman_active": false, "kinetic_energy": "O 77%, Mn 23%", "motion": "stretches Mn–O"}, {"frequency_cm-1": 445, "symmetry": "B2g", "relative_intensity": null, "raman_active": true, "kinetic_energy": "O 69%, Mn 31%", "motion": "stretches Mn–O"}, {"frequency_cm-1": 449, "symmetry": "B1g", "relative_intensity": null, "raman_active": true, "kinetic_energy": "O 91%", "motion": "stretches Mn–O"}, {"frequency_cm-1": 466, "symmetry": "B3g", "relative_intensity": null, "raman_active": true, "kinetic_energy": "O 87%", "motion": "stretches Mn–O"}, {"frequency_cm-1": 477, "symmetry": "Ag", "relative_intensity": null, "raman_active": true, "kinetic_energy": "O 95%", "motion": "stretches Mn–O"}, {"frequency_cm-1": 488, "symmetry": "B1u (∥ c)", "relative_intensity": 46, "raman_active": false, "kinetic_energy": "O 90%", "motion": "stretches Mn–O"}, {"frequency_cm-1": 531, "symmetry": "B2u (∥ b)", "relative_intensity": 28, "raman_active": false, "kinetic_energy": "O 88%", "motion": "stretches Mn–O"}, {"frequency_cm-1": 537, "symmetry": "Ag", "relative_intensity": null, "raman_active": true, "kinetic_energy": "O 86%", "motion": "stretches Mn–O"}, {"frequency_cm-1": 572, "symmetry": "B2u (∥ b)", "relative_intensity": 24, "raman_active": false, "kinetic_energy": "O 92%", "motion": "stretches Mn–O"}, {"frequency_cm-1": 601, "symmetry": "B1u (∥ c)", "relative_intensity": 2, "raman_active": false, "kinetic_energy": "O 97%", "motion": "stretches Mn–O"}, {"frequency_cm-1": 613, "symmetry": "B3g", "relative_intensity": null, "raman_active": true, "kinetic_energy": "O 91%", "motion": "stretches Mn–O"}]}, "structure": {"cell": {"a": 13.134, "b": 5.714, "c": 11.303}, "sites": [["Ba", "16g", 0.1457, 0.2384, 0.1271], ["Mn", "8f", 0, 0.2398, 0.8714], ["O", "4a", 0, 0, 0], ["O", "8f", 0, 0.0011, 0.2672], ["O", "16g", 0.148, 0.2354, 0.384]], "relaxed_in": "r²SCAN+U (U = 1.7 eV on Mn)", "starting_structure": "a guess, made by putting other elements into another crystal's structure, and relaxing or resizing it with learned potentials"}, "ground_state": {"method": "r²SCAN+U", "program": "dft", "energy_above_hull_meV_per_atom": 0, "magnetic_order": "antiferromagnetic"}, "notes_on_the_results": {"notes": ["The Born charges, as means over directions and each element's atoms, are 2.74 for Ba, 2.92 for Mn and −2.40 for O. A line's dipole needn't follow from the mean Born charges, since their principal values run from 1.62 to 3.91 for Mn and from −4.87 to −1.50 for O."]}, "run_times": {"this_property": ["r²SCAN+U finite-difference Γ-point phonons with their ground state (26 atoms, 40 k-points, spin-polarised): 16 min on 16 vCPUs (Intel Xeon).", "r²SCAN+U single point with Berry-phase polarisation, 23 runs (26 atoms, 75 k-points, spin-polarised): 20 to 70 s each on 16 vCPUs, summing to 16 min.", "HSE06 single point (26 atoms, 12 k-points, spin-polarised): 4.4 min on 16 vCPUs (AMD EPYC).", "HSE06 DFPT permittivity and Born charges with their ground state (26 atoms, 12 k-points, further k-points of its own for the field's response, spin-polarised): 13 min on 32 vCPUs (Intel Xeon).", "Together these used 17 vCPU-hours."]}}